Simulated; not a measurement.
{"formula": "AsP2", "space_group": "C2/m", "property": "one free layer's structure and bands, and the energy to peel it off the crystal", "method": {"name": "r²SCAN+rVV10", "program": "dft", "known_error": "In our tests its exfoliation energies lay within the wide scatter of measurements for three crystals and 35% under the one measurement for a fourth, and of gapless layers only graphene has been compared, whose work function it put 0.3 eV too low."}, "notes": ["The layer's values leave out spin–orbit coupling.", "The layer was relaxed with about 14 Å of vacuum between its images, keeping its symmetry, and wasn't tested for distortions or unstable vibrations. Its cell is converged to about 0.3% by its stress, with any steps made between relaxations in fixed cells.", "The space group and the ground state are the bulk crystal's, as are the sizes of the errors in the later notes, though their warnings about the method hold for the layer too."], "caution": "Some of these results are doubtful; see the notes after them.", "structure": {"free_layer": {"layer_group_in_its_standard_setting": "p2/m11", "cell": {"a": 3.133, "b": 7.997, "gamma": 90.0}, "columns": ["element", "x", "y", "height_Å"], "atoms": [["As", 0.0, 0.0176, -1.216], ["As", 0.0, 0.9824, 1.216], ["P", 0.0, 0.3111, -1.328], ["P", 0.5, 0.639, -0.174], ["P", 0.5, 0.361, 0.174], ["P", 0.0, 0.6889, 1.328]], "relaxed_in": "r²SCAN+rVV10"}, "bulk_crystal": {"cell": {"a": 13.883, "b": 3.142, "c": 8.013, "beta": 127.44}, "sites": [["As", "4i", 0.111, 0, 0.1006], ["P", "4i", 0.1162, 0, 0.8132], ["P", "4i", 0.4809, 0, 0.618]], "relaxed_in": "r²SCAN+rVV10", "starting_structure": "a calculated one from the Alexandria database"}}, "values": {"exfoliation_energy_meV_per_Å2": 18.8, "exfoliation_energy_meV_per_atom": 79, "layer_band_gap_eV": 0.0, "layer_states_at_fermi_level_per_eV_per_atom": 0.11, "layer_work_function_eV": 5.56, "layer_magnetic_order": "none", "layer_thickness_between_outermost_nuclei_Å": 2.66, "layer_strain_when_freed_percent": {"least": -0.3, "greatest": -0.2}, "layer_spacing_in_the_crystal_Å": 5.51, "shortest_contact_between_layers_Å": 3.42}, "ground_state": {"method": "r²SCAN+rVV10", "program": "dft", "energy_above_hull_meV_per_atom": 123, "magnetic_order": "none"}, "notes_on_the_results": {"notes": ["The shortest contact between the crystal's layers is P–P, which may be partly a chemical bond, unlike those in the van der Waals crystals of our tests."]}, "run_times": {"this_property": ["r²SCAN+rVV10 single point, 5 runs (6 atoms, 1,512 k-points): 18 to 23 s each on 16 vCPUs (AMD EPYC), summing to 1.7 min.", "r²SCAN+rVV10 single point, 2 runs (6 atoms, 126 k-points, cell with vacuum): 16 to 18 s each on 4 vCPUs (AMD EPYC).", "r²SCAN+rVV10 relaxation in a fixed cell, 4 runs (6 atoms, 126 k-points, cell with vacuum): from 9 s (5 steps) to 12 s (6 steps) on 16 vCPUs (AMD EPYC), summing to 41 s.", "r²SCAN+rVV10 single point with band energies (6 atoms, 126 k-points, bands at 161 k-points, cell with vacuum): 12 s on 16 vCPUs (AMD EPYC).", "Together these used 44 vCPU-minutes."]}}